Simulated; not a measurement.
{"series": "Ions by the loss of Br from MBr2I, in the gas", "what_changes": "the central atom, M", "about": "These values are gathered from the members' own records, and the series may have further members that aren't given here. A pair of members is compared in the methods that have both. The methods disagree on it if two put it in opposite orders, each by more than any stated margin, and it's otherwise too close to tell if one is within that margin. Signs are counted likewise. A percentage is null where the mean size is within the margin. Agreement between methods doesn't show that they're right.", "quantities": [{"quantity": "the threshold at 0 K of dissociative attachment, with the electron on what is lost, in eV", "methods_and_checks": ["A threshold is the least energy that an electron has to bring for the parts at rest, with no barrier or resonance calculated, and a negative one means that the step gives out energy. Single points in PySCF, in a triple-zeta basis with diffuse functions (quadruple zeta for CCSD(T)), on ωB97X-D3(BJ) structures, with a shared spin–orbit shift and, unless the value is vertical, zero-point energy. A member may never have been made. Each ion has the lowest form that any start reached. Other isomers weren't searched for, and may lie lower. Thresholds of attachment aren't checked against measurements."], "members": [{"member": "e⁻ + BBr2I → BBrI + Br⁻", "ωB97M-V": 0.98, "PBE0-D3(BJ)": 0.9, "r²SCAN-D4": 0.76, "B2GP-PLYP-D3(BJ)": 0.93, "CCSD(T)": 0.88}, {"member": "e⁻ + AlBr2I → AlBrI + Br⁻", "ωB97M-V": 0.9, "PBE0-D3(BJ)": 0.79, "r²SCAN-D4": 0.76, "B2GP-PLYP-D3(BJ)": 0.87, "CCSD(T)": 0.9}, {"member": "e⁻ + GaBr2I → GaBrI + Br⁻", "ωB97M-V": 0.13, "PBE0-D3(BJ)": 0.15, "r²SCAN-D4": 0.1, "B2GP-PLYP-D3(BJ)": 0.21, "CCSD(T)": 0.21}, {"member": "e⁻ + InBr2I → InBrI + Br⁻", "ωB97M-V": -0.15, "PBE0-D3(BJ)": -0.17, "r²SCAN-D4": -0.23, "B2GP-PLYP-D3(BJ)": -0.14, "CCSD(T)": -0.13}, {"member": "e⁻ + CBr2I → CBrI + Br⁻", "ωB97M-V": -0.87, "PBE0-D3(BJ)": -0.66, "r²SCAN-D4": -0.8, "B2GP-PLYP-D3(BJ)": -0.78, "CCSD(T)": -0.96}, {"member": "e⁻ + SiBr2I → SiBrI + Br⁻", "ωB97M-V": -1.17, "PBE0-D3(BJ)": -0.85, "r²SCAN-D4": -0.8, "B2GP-PLYP-D3(BJ)": -0.97, "CCSD(T)": -1.1}, {"member": "e⁻ + GeBr2I → GeBrI + Br⁻", "ωB97M-V": -1.75, "PBE0-D3(BJ)": -1.56, "r²SCAN-D4": -1.53, "B2GP-PLYP-D3(BJ)": -1.64, "CCSD(T)": -1.74}, {"member": "e⁻ + SnBr2I → SnBrI + Br⁻", "ωB97M-V": -1.76, "PBE0-D3(BJ)": -1.64, "r²SCAN-D4": -1.61, "B2GP-PLYP-D3(BJ)": -1.76, "CCSD(T)": -1.8}], "agreement": {"margin": 0.05, "all methods": {"on_each_member's_sign": {"agree": 8, "disagree": 0}, "on_each_pair's_order": {"agree": 25, "disagree": 0, "too_close_to_tell": 3}}, "PBE0-D3(BJ) against ωB97M-V": {"on_each_member's_sign": {"agree": 8, "disagree": 0}, "on_each_pair's_order": {"agree": 27, "disagree": 0, "too_close_to_tell": 1}, "mean_difference": 0.0813, "mean_absolute_difference_as_percent_of_the_mean_size": 13.9, "mean_absolute_difference_in_changes_between_members_as_percent_of_their_mean_size": 14.0}, "r²SCAN-D4 against ωB97M-V": {"on_each_member's_sign": {"agree": 8, "disagree": 0}, "on_each_pair's_order": {"agree": 25, "disagree": 0, "too_close_to_tell": 3}, "mean_difference": 0.0425, "mean_absolute_difference_as_percent_of_the_mean_size": 16.6, "mean_absolute_difference_in_changes_between_members_as_percent_of_their_mean_size": 18.1}, "B2GP-PLYP-D3(BJ) against ωB97M-V": {"on_each_member's_sign": {"agree": 8, "disagree": 0}, "on_each_pair's_order": {"agree": 27, "disagree": 0, "too_close_to_tell": 1}, "mean_difference": 0.0513, "mean_absolute_difference_as_percent_of_the_mean_size": 7.4, "mean_absolute_difference_in_changes_between_members_as_percent_of_their_mean_size": 7.5}, "CCSD(T) against ωB97M-V": {"on_each_member's_sign": {"agree": 8, "disagree": 0}, "on_each_pair's_order": {"agree": 26, "disagree": 0, "too_close_to_tell": 2}, "mean_difference": -0.00625, "mean_absolute_difference_as_percent_of_the_mean_size": 5.3, "mean_absolute_difference_in_changes_between_members_as_percent_of_their_mean_size": 6.1}}}, {"quantity": "the threshold at 0 K of dissociative ionisation, in eV", "methods_and_checks": ["A threshold is the least energy that an electron has to bring for the parts at rest, with no barrier or resonance calculated, and a negative one means that the step gives out energy. Single points in PySCF, in a triple-zeta basis with diffuse functions (quadruple zeta for CCSD(T)), on ωB97X-D3(BJ) structures, with a shared spin–orbit shift and, unless the value is vertical, zero-point energy. A member may never have been made. Each ion has the lowest form that any start reached. Other isomers weren't searched for, and may lie lower. The check that follows covers only the members that are marked as within it. On 16 measured thresholds of dissociative ionisation (of halomethanes, three hydrides and three carbonyls), ωB97M-V is off by a mean of 0.25 eV (2.1%), which passes the limit of 3% that was set beforehand, as do its trends."], "members": [{"member": "e⁻ + BBr2I → BBrI⁺ + Br + 2 e⁻", "ωB97M-V": 11.07, "PBE0-D3(BJ)": 11.19, "r²SCAN-D4": 11.15, "B2GP-PLYP-D3(BJ)": 11.03, "CCSD(T)": 11.08}, {"member": "e⁻ + AlBr2I → AlBrI⁺ + Br + 2 e⁻", "ωB97M-V": 11.44, "PBE0-D3(BJ)": 11.5, "r²SCAN-D4": 11.57, "B2GP-PLYP-D3(BJ)": 11.41, "CCSD(T)": 11.49}, {"member": "e⁻ + GaBr2I → GaBrI⁺ + Br + 2 e⁻", "ωB97M-V": 10.96, "PBE0-D3(BJ)": 11.04, "r²SCAN-D4": 11.14, "B2GP-PLYP-D3(BJ)": 10.98, "CCSD(T)": 11.02}, {"member": "e⁻ + InBr2I → InBrI⁺ + Br + 2 e⁻", "ωB97M-V": 10.67, "PBE0-D3(BJ)": 10.7, "r²SCAN-D4": 10.8, "B2GP-PLYP-D3(BJ)": 10.65, "CCSD(T)": 10.71}, {"member": "e⁻ + CBr2I → CBrI⁺ + Br + 2 e⁻", "ωB97M-V": 10.82, "PBE0-D3(BJ)": 10.89, "r²SCAN-D4": 10.78, "B2GP-PLYP-D3(BJ)": 10.75, "CCSD(T)": 10.77}, {"member": "e⁻ + SiBr2I → SiBrI⁺ + Br + 2 e⁻", "ωB97M-V": 11.05, "PBE0-D3(BJ)": 11.23, "r²SCAN-D4": 11.23, "B2GP-PLYP-D3(BJ)": 11.1, "CCSD(T)": 11.1}, {"member": "e⁻ + GeBr2I → GeBrI⁺ + Br + 2 e⁻", "ωB97M-V": 10.75, "PBE0-D3(BJ)": 10.87, "r²SCAN-D4": 10.91, "B2GP-PLYP-D3(BJ)": 10.78, "CCSD(T)": 10.78}, {"member": "e⁻ + SnBr2I → SnBrI⁺ + Br + 2 e⁻", "ωB97M-V": 10.51, "PBE0-D3(BJ)": 10.57, "r²SCAN-D4": 10.68, "B2GP-PLYP-D3(BJ)": 10.47, "CCSD(T)": 10.54}], "agreement": {"margin": 0.05, "all methods": {"on_each_member's_sign": {"agree": 8, "disagree": 0}, "on_each_pair's_order": {"agree": 24, "disagree": 1, "too_close_to_tell": 3}}, "PBE0-D3(BJ) against ωB97M-V": {"on_each_member's_sign": {"agree": 8, "disagree": 0}, "on_each_pair's_order": {"agree": 26, "disagree": 0, "too_close_to_tell": 2}, "mean_difference": 0.09, "mean_absolute_difference_as_percent_of_the_mean_size": 0.8, "mean_absolute_difference_in_changes_between_members_as_percent_of_their_mean_size": 16.1}, "r²SCAN-D4 against ωB97M-V": {"on_each_member's_sign": {"agree": 8, "disagree": 0}, "on_each_pair's_order": {"agree": 24, "disagree": 1, "too_close_to_tell": 3}, "mean_difference": 0.124, "mean_absolute_difference_as_percent_of_the_mean_size": 1.2, "mean_absolute_difference_in_changes_between_members_as_percent_of_their_mean_size": 22.9}, "B2GP-PLYP-D3(BJ) against ωB97M-V": {"on_each_member's_sign": {"agree": 8, "disagree": 0}, "on_each_pair's_order": {"agree": 25, "disagree": 0, "too_close_to_tell": 3}, "mean_difference": -0.0125, "mean_absolute_difference_as_percent_of_the_mean_size": 0.3, "mean_absolute_difference_in_changes_between_members_as_percent_of_their_mean_size": 14.5}, "CCSD(T) against ωB97M-V": {"on_each_member's_sign": {"agree": 8, "disagree": 0}, "on_each_pair's_order": {"agree": 26, "disagree": 0, "too_close_to_tell": 2}, "mean_difference": 0.0275, "mean_absolute_difference_as_percent_of_the_mean_size": 0.4, "mean_absolute_difference_in_changes_between_members_as_percent_of_their_mean_size": 10.9}}}, {"quantity": "the threshold at 0 K of dissociative attachment, with the electron on what remains, in eV", "methods_and_checks": ["A threshold is the least energy that an electron has to bring for the parts at rest, with no barrier or resonance calculated, and a negative one means that the step gives out energy. Single points in PySCF, in a triple-zeta basis with diffuse functions (quadruple zeta for CCSD(T)), on ωB97X-D3(BJ) structures, with a shared spin–orbit shift and, unless the value is vertical, zero-point energy. A member may never have been made. Each ion has the lowest form that any start reached. Other isomers weren't searched for, and may lie lower. Thresholds of attachment aren't checked against measurements."], "members": [{"member": "e⁻ + BBr2I → BBrI⁻ + Br", "ωB97M-V": 2.37, "PBE0-D3(BJ)": 2.56, "r²SCAN-D4": 2.54, "B2GP-PLYP-D3(BJ)": 2.52, "CCSD(T)": 2.29}, {"member": "e⁻ + AlBr2I → AlBrI⁻ + Br", "ωB97M-V": 1.45, "PBE0-D3(BJ)": 1.59, "r²SCAN-D4": 1.76, "B2GP-PLYP-D3(BJ)": 1.62, "CCSD(T)": 1.57}, {"member": "e⁻ + GaBr2I → GaBrI⁻ + Br", "ωB97M-V": 0.16, "PBE0-D3(BJ)": 0.35, "r²SCAN-D4": 0.41, "B2GP-PLYP-D3(BJ)": 0.36, "CCSD(T)": 0.29}, {"member": "e⁻ + InBr2I → InBrI⁻ + Br", "ωB97M-V": -0.21, "PBE0-D3(BJ)": -0.11, "r²SCAN-D4": -0.08, "B2GP-PLYP-D3(BJ)": -0.2, "CCSD(T)": -0.21}, {"member": "e⁻ + CBr2I → CBrI⁻ + Br", "ωB97M-V": 0.29, "PBE0-D3(BJ)": 0.42, "r²SCAN-D4": 0.29, "B2GP-PLYP-D3(BJ)": 0.35, "CCSD(T)": 0.23}, {"member": "e⁻ + SiBr2I → SiBrI⁻ + Br", "ωB97M-V": 0.52, "PBE0-D3(BJ)": 0.7, "r²SCAN-D4": 0.77, "B2GP-PLYP-D3(BJ)": 0.67, "CCSD(T)": 0.53}, {"member": "e⁻ + GeBr2I → GeBrI⁻ + Br", "ωB97M-V": -0.28, "PBE0-D3(BJ)": -0.08, "r²SCAN-D4": -0.03, "B2GP-PLYP-D3(BJ)": -0.12, "CCSD(T)": -0.25}, {"member": "e⁻ + SnBr2I → SnBrI⁻ + Br", "ωB97M-V": -0.37, "PBE0-D3(BJ)": -0.2, "r²SCAN-D4": -0.14, "B2GP-PLYP-D3(BJ)": -0.29, "CCSD(T)": -0.36}], "agreement": {"margin": 0.05, "all methods": {"on_each_member's_sign": {"agree": 7, "disagree": 0, "too_close_to_tell": 1}, "on_each_pair's_order": {"agree": 26, "disagree": 2}}, "PBE0-D3(BJ) against ωB97M-V": {"on_each_member's_sign": {"agree": 8, "disagree": 0}, "on_each_pair's_order": {"agree": 27, "disagree": 0, "too_close_to_tell": 1}, "mean_difference": 0.163, "mean_absolute_difference_as_percent_of_the_mean_size": 23.0, "mean_absolute_difference_in_changes_between_members_as_percent_of_their_mean_size": 3.8}, "r²SCAN-D4 against ωB97M-V": {"on_each_member's_sign": {"agree": 7, "disagree": 0, "too_close_to_tell": 1}, "on_each_pair's_order": {"agree": 26, "disagree": 1, "too_close_to_tell": 1}, "mean_difference": 0.199, "mean_absolute_difference_as_percent_of_the_mean_size": 28.1, "mean_absolute_difference_in_changes_between_members_as_percent_of_their_mean_size": 10.0}, "B2GP-PLYP-D3(BJ) against ωB97M-V": {"on_each_member's_sign": {"agree": 8, "disagree": 0}, "on_each_pair's_order": {"agree": 26, "disagree": 1, "too_close_to_tell": 1}, "mean_difference": 0.123, "mean_absolute_difference_as_percent_of_the_mean_size": 17.3, "mean_absolute_difference_in_changes_between_members_as_percent_of_their_mean_size": 7.0}, "CCSD(T) against ωB97M-V": {"on_each_member's_sign": {"agree": 8, "disagree": 0}, "on_each_pair's_order": {"agree": 26, "disagree": 1, "too_close_to_tell": 1}, "mean_difference": 0.02, "mean_absolute_difference_as_percent_of_the_mean_size": 7.8, "mean_absolute_difference_in_changes_between_members_as_percent_of_their_mean_size": 8.2}}}]}